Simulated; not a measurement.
{"formula": "Cr2O3", "space_group": "R-3c", "property": "the elastic constants, and the bulk, shear and Young's moduli", "method": {"name": "small strains, starting from the crystal as relaxed in r²SCAN", "program": "our DFT code", "run_in": "r²SCAN", "as_run": ["Our DFT code strained the relaxed crystal, in r²SCAN."], "in_general": "The cell is strained slightly along each independent direction, its atoms are relaxed, and the elastic constants are read from the stresses, in the ground state's own method and magnetic order. The moduli are Hill's means for a dense polycrystal at 0 K. They say how a perfect crystal gives at first, and nothing of when it yields or breaks. Our DFT code, VASP or ABINIT gives the forces and stresses, and our own scripts fit the constants to them. Outside our DFT code they also relax the atoms, and they correct VASP's stress for its cutoff."}, "notes": ["Our DFT code strained the relaxed crystal, in r²SCAN."], "structure": {"cell": {"a": 4.944, "c": 13.642}, "sites": [["Cr", "12c", 0, 0, 0.1531], ["O", "18e", 0.3075, 0, 0.25]], "relaxed_in": "r²SCAN", "starting_structure": "a measured one from the Crystallography Open Database"}, "values": {"bulk_modulus_in_GPa": 234, "shear_modulus_in_GPa": 118, "Young's_modulus_in_GPa": 303}, "notes_on_the_results": {"notes": ["Elastic constants in GPa (atoms relaxed under strains of about 1%, x along a and y in the plane of a and b): C₁₁ = 366, C₁₂ = 151, C₁₃ = 179, C₃₃ = 358, C₄₄ = 157, C₁₄ = −23.3.", "A polycrystal, by Hill's mean: bulk modulus 234 GPa, shear modulus 118 GPa, Young's modulus 303 GPa, Poisson's ratio 0.28."]}, "run_times": {"this_calculation": ["Our DFT code, r²SCAN relaxation in a fixed cell for the elastic constants, 5 runs (10 atoms, 6×6×6 k-mesh, spin-polarised): from 35 s (2 steps) to 1.9 min (4 steps) on 16 vCPUs (Intel Xeon), summing to 7.3 min."]}}